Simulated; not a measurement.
{"formula": "ZrTe3O8", "space_group": "Ia-3", "property": "relaxed structure and ground state", "method": {"name": "r²SCAN+rVV10", "program": "dft", "spin_orbit_shift_from": {"band gap": "r²SCAN+rVV10+SOC", "formation energy": "r²SCAN+rVV10+SOC"}, "in_general": "The crystal is relaxed with density functional theory in a plane-wave PAW code, using r²SCAN+rVV10, with spin. That is r²SCAN, a meta-GGA functional, with the nonlocal rVV10 term for dispersion forces. DFT starts from a learned potential's guess (PET-MAD or PET-OMat) where that lies near the starting structure, and from the starting structure too where the guess goes far. A few collinear magnetic orders are tried wherever a moment survives, and the relaxation keeps the starting symmetry unless such an order lowers it. All this is at 0 K, for perfectly ordered crystals, without zero-point energy, spin–orbit coupling or a Hubbard U."}, "caution": "Some of these results are doubtful; see the notes after them.", "values": {"volume_Å3_per_atom": 14.79, "density_g_per_cm3": 5.63, "formation_energy_eV_per_atom": -1.803, "cohesive_energy_eV_per_atom": 4.83, "band_gap_eV": 4.21, "least_direct_gap_eV": 4.21, "formation_energy_with_spin_orbit_eV_per_atom": -1.788, "band_gap_with_spin_orbit_eV": 4.07, "magnetic_order": "none"}, "structure": {"cell": {"a": 11.238}, "sites": [["Zr", "8a", 0, 0, 0], ["Te", "24d", 0.21, 0, 0.25], ["O", "16c", 0.1684, 0.1684, 0.1684], ["O", "48e", 0.0651, 0.1368, 0.6059]], "relaxed_in": "r²SCAN+rVV10", "starting_structure": "a measured one from the Crystallography Open Database", "before_relaxation": {"space_group": "Ia-3", "cell": {"a": 11.308}, "sites": [["Zr", "8a", 0, 0, 0], ["Te", "24d", 0.2064, 0, 0.25], ["O", "16c", 0.1707, 0.1707, 0.1707], ["O", "48e", 0.0621, 0.138, 0.6035]]}}, "measured": ["Measured at an unlisted temperature: a = 11.308 Å (Zeitschrift für Kristallographie - New Crystal Structures 218, 293, 2003; COD 8100418). The relaxed volume is 1.9% smaller. In the measured cell, the relaxed fractional coordinates put every atom within 0.05 Å of its measured place."], "notes_on_the_results": {"notes": ["Relaxed ZrTe₃O₈: space group Ia-3, 48 atoms in the primitive cell, 14.79 Å³ per atom, 5.63 g/cm³", "Neighbours: Zr has 6 O at 2.08 Å [ZrO₆ octahedron]. Te has 4 O (2 at 1.88 and 2 at 2.15 Å, the nearest two 103° apart). O1 has 3 Te at 2.15 Å. O2 has 1 Te at 1.88 Å and 1 Zr at 2.08 Å (Te–O–Zr 136°).", "Formation energy: −1.803 eV per atom, from ω-Zr (space group P6/mmm, lower in r²SCAN+rVV10 than its usual form), trigonal Te (space group P3_121) and O₂ molecules.", "Magnetism: no moments survive from a start with parallel spins.", "Band gap (r²SCAN+rVV10): 4.21 eV, direct, at Γ.", "Band gap in r²SCAN+rVV10, with spin–orbit coupling: 4.07 eV, against 4.21 eV without it. The edges weren't searched for, so the gap with it may be narrower. With it the gap is direct, or nearly so.", "In r²SCAN+rVV10 the coupling raises the formation energy by 0.015 eV per atom, to −1.788."], "on_the_method": {"caveats": ["The edges weren't searched for, so the gap with spin–orbit coupling may be narrower. With it the gap is direct, or nearly so."]}}, "run_times": {"this_calculation": ["The learned potential PET-MAD, first guess at the structure, which DFT may not use (48 atoms): 19 s on 4 vCPUs (AMD EPYC).", "r²SCAN+rVV10 single point, 2 runs (48 atoms): 10 s (4×4×4 k-mesh) and 21 s (3×3×3 k-mesh, spin-polarised) on 16 vCPUs (Intel Xeon).", "r²SCAN+rVV10 single point (48 atoms, 2×2×2 k-mesh): 10 s on 4 vCPUs (AMD EPYC).", "r²SCAN+rVV10 relaxation (48 atoms, 3×3×3 k-mesh, 7 steps): 15 s on 16 vCPUs (Intel Xeon).", "r²SCAN+rVV10 single point with band energies, 2 runs (48 atoms, 3×3×3 k-mesh): 6 s (bands at 2 k-points) and 24 s (bands at 25 k-points) on 16 vCPUs (AMD EPYC).", "r²SCAN+rVV10+SOC single point with band energies (48 atoms, 2×2×2 k-mesh, bands at 9 k-points): 24 s on 16 vCPUs (AMD EPYC).", "Together these used 29 vCPU-minutes."]}}